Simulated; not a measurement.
{"formula": "K2TlMnCl8", "space_group": "P-1", "property": "magnetic ground state among collinear orders", "method": {"name": "r²SCAN+U+rVV10 (U = 1.7 eV on Mn)", "program": "dft", "known_error": "On oxides and halides with a U in our tests, it told rightly whether a magnet has a net moment or is an antiferromagnet in 158 of 184, missed measured ordered moments by 0.3 μB on average, and gave an order to 10 of 11 that really have none. Its competing phases and elements may have used any of our builds. Put on one zero, their energies agreed within 0.13 meV per atom in nine of ten, but about one magnetic run in fifty ended in another state."}, "notes": ["The moments are spins alone, and a site's is that within a sphere whose radius is about 0.4 of its atom's shortest bond.", "A label such as Cl1 counts that element's sites, in the structure's order.", "The values with spin–orbit coupling rest on a further run, with no atom moved and the spins started along c. All the others leave it out.", "In our tests on five chlorides and bromides, the gap in r²SCAN with a U was up to 1.5 eV too narrow."], "caution": "Some of these results are doubtful; see the notes after them.", "structure": {"cell": {"a": 6.665, "b": 7.2, "c": 7.806, "alpha": 75.06, "beta": 72.34, "gamma": 71.24}, "sites": [["K", "2i", 0.4083, 0.3575, 0.3142], ["Tl", "1a", 0, 0, 0], ["Mn", "1b", 0, 0, 0.5], ["Cl", "2i", 0.152, 0.6666, 0.5632], ["Cl", "2i", 0.1839, 0.6427, 0.02], ["Cl", "2i", 0.2565, 0.0244, 0.2121], ["Cl", "2i", 0.2522, 0.0682, 0.6659]], "relaxed_in": "r²SCAN+U+rVV10 (U = 1.7 eV on Mn)", "starting_structure": "a calculated one from the Alexandria database"}, "values": {"magnetic_order": "ferromagnetic", "kind_of_order_is_decided_in_this_method": false, "net_moment_μB_per_formula_unit": 4.0, "magnetisation_T": 0.14, "site_moments_μB": {"Mn": 3.75, "Cl1": -0.05, "Cl3": -0.04, "Cl4": 0.03}, "with_spin_orbit": {"sizes_of_spin_moments_μB": {"Mn": 3.75}, "net_spin_moment_μB_per_formula_unit": 4.0}, "without_it_on_the_same_k_points": {"sizes_of_spin_moments_μB": {"Mn": 3.75}, "net_spin_moment_μB_per_formula_unit": 4.0}, "list_of_orders": [{"order": "parallel spins", "energy_meV_per_magnetic_atom": 0}, {"order": "spins opposed in all of the Mn–Mn pairs at 6.66 Å, none at 7.20 Å and all at 7.81 Å", "energy_meV_per_magnetic_atom": 0.2}, {"order": "spins opposed in none of the Mn–Mn pairs at 6.66 Å, all at 7.20 Å and none at 7.81 Å", "energy_meV_per_magnetic_atom": 0.3}, {"order": "spins opposed in all of the Mn–Mn pairs at 6.66 Å, all at 7.20 Å and all at 7.81 Å", "energy_meV_per_magnetic_atom": 0.4}]}, "ground_state": {"method": "r²SCAN+U+rVV10", "program": "dft", "energy_above_hull_meV_per_atom": 31}, "notes_on_the_results": {"notes": ["By their coarse meshes of k-points, the list's energies can be several meV off.", "The lowest orders that were compared lie within 1 meV per magnetic atom of each other, so in this method the crystal would order only below about 10 K, if at all, unless other pairs of spins couple more strongly.", "The magnetic order is undecided, since the lowest states are too close to rank with confidence. One of them has opposed spins and no net moment, and the values are for another.", "This is the lowest state found from 12 collinear starts. The list's distances and energies, per Mn, are from rougher runs with fewer k-points, on the structure relaxed from parallel spins. With the full k-points, and relaxed only where that promised a gain, the best other state lies 0.2 meV per Mn higher. The gap depends on the order: in r²SCAN+U+rVV10 and on the same k-points, another state, with opposed spins and no net moment, has a gap that is 0.09 eV wider. In the rougher runs, an opposed order at +0.8 meV per Mn has a gap in r²SCAN+U+rVV10 that is 0.20 eV wider than parallel spins'. The list leaves out further states, from +0.6 up.", "The electrons with a U may settle in several states, and this is the lowest that a search found in this cell."]}}